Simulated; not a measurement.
{"film": "amorphous Ga–Zn oxide (Ga:Zn = 1:2)", "defect": "one added H", "method": "Plane-wave PAW DFT in VASP 6.6.1, with the potentials In_d, Ga_d_GW, Zn, O and H, at 450 eV, in a periodic amorphous cell of about 72 metal atoms, made self-consistent at the one k-point (¼, ¼, ¼). Each run begins with a rough one in PBEsol, which in a charged cell gives a BRMIX warning, as it starts from neutral atoms. Every run is a single point at a structure that r²SCAN relaxed in our DFT code, in a cell that a learned potential had quenched. A defect's structure is a minimum from a search about one site. It needn't be the lowest there, nor its charge the stable one. The cell has one defect for about 100 O, and a uniform background cancels any charge. Its O are matched to the perfect film's by the least movement, which also names any vacant site, and a distance from the defect is from the nearest of that site and its H. r²SCAN and LAK are meta-GGAs, and HSE06 is a screened hybrid. A quadrupole coupling, as NMR sees it, is C_Q = eQV_zz/h, where V_zz is the largest principal value in size of the electric field gradient at the nucleus, with the atoms at rest and no spin. η is that tensor's asymmetry, from 0 to 1, and near 1 the sign of C_Q means little. Q is 2.85783 for ²H, −25.58 for ¹⁷O, 772 for ¹¹⁵In, 107 for ⁷¹Ga and 122 for ⁶⁷Zn, in mb (Pyykkö, Mol. Phys. 116, 1328, 2018), the last good to 8%. The cores are frozen, so their polarisation is left out. The atoms described are any H, any hydroxyl's O, the nearest metal to any H on metal and, where electrons are trapped, the nearby metal or pair of metals whose spheres gain most s electrons in r²SCAN. Beside an H, those must also match the metals that hold the electrons in our DFT code. If that leaves no O or no metal, the most changed one is added, which is that within 4 Å whose 1s level the defect moves most, up or down. In, Ga and Zn count as bonded to O within 2.65, 2.35 and 2.5 Å, and to H within 2.45, 2.2 and 2.25, and H to O within 1.3.", "film's_making": "The film is modelled by 7 cubic, periodic and stoichiometric cells of 156 atoms, with no surface and no hydrogen of their own. A learned potential cooled each from a melt, at 30 K/ps from 1,900 to 700 K, at no pressure. Most compositions were cooled more slowly, but those like this one then tend to crystallise. 1 more of this film's cells was dropped for beginning to crystallise. r²SCAN relaxed the cells to zero pressure, though a cube keeps a shear stress of about 1 GPa, and aged them: it put a vacancy (neutral, and +2) or a proton at each O, or a hydride beside each metal atom, relaxed, undid that and relaxed again, and kept any form that was over 0.04 eV lower with no O–O or metal–metal bond. A wider search can still find lower ones. A sputtered or ALD film isn't made so, and its structure may differ.", "known_errors": "Against PySCF's r²SCAN with all electrons in 11 small molecules, the gradients at In, Ga and Zn were on average 10 to 12% too small with the usual potentials, and 2 to 4% with semicore ones, which free the next s and p shells. With either they were about 4% too small at O, and 3% too large at H. In four cells of amorphous InGaZnO₄, semicore potentials raised In's by 10%, Ga's by 9% and Zn's by 4%. No value here is corrected for that. In five defects' cells with the usual potentials, a cutoff of 600 eV or four k-points moved an element's in r²SCAN by under 1% on average. No larger cell was tried, and no second code has repeated a film.", "lab_check": "Against seven measured couplings of Zn, Ga and O in crystalline oxides and hydroxides, r²SCAN's median miss was 20%, which misses our bar of 15%, LAK's 20% and HSE06's 18%. r²SCAN's were 20 to 26% too small at three Ga, 43% at the one Zn, and up to 17% too large at three O. With semicore potentials, which we tried afterwards, its median miss was 18%. We found none at In or H, or in a film.", "series": "Quadrupole couplings: added H atoms in amorphous Ga–Zn oxide (Ga:Zn = 1:2)", "cell": {"name": "cell 6, site 99", "atoms_with_no_defect": "Ga24 Zn48 O84", "side_Å": 12.54, "film's_density_g/cm³": 5.14}, "charge": "−1", "hydrogen_is": "H on metal", "atoms_within_4_Å_of_the_defect_or_described_below,_by_their_numbers_in_this_cell,_xyz_in_Å": "H 156: 0.00 0.00 0.00; Ga 16: 1.02 1.15 0.23; Ga 14: -1.41 -0.03 -1.95; O 75: 0.18 -0.90 -2.41; O 99: -2.54 -0.72 -0.51; O 108: 2.65 0.42 0.83; O 153: 0.91 2.52 -0.97; O 136: 0.84 2.09 1.88; Zn 37: 0.43 -2.65 -1.30; O 130: -2.21 1.36 1.48; O 134: -1.70 1.78 -1.77; O 90: -0.87 -2.96 0.15; Zn 70: -0.77 1.36 2.75; Zn 60: 2.23 -0.74 -2.27; O 83: 2.41 -2.14 -0.81; Zn 24: -2.17 2.64 -0.01; Ga 9: -3.19 -0.11 1.28; O 121: -0.04 -0.27 3.49; Zn 54: -0.10 2.50 -2.63; Ga 10: 3.41 -1.21 0.49; Ga 18: -2.55 -2.59 -0.45; O 142: 3.32 0.76 -1.85; Zn 61: 2.64 1.37 2.54", "about_this_form": ["This form came from a search for H on metal, which usually isn't the lowest at this charge: in r²SCAN a hydroxyl beside a metal–metal bond is often lower.", "The film doesn't go back once this defect is undone, so its changes include a lasting rearrangement."], "nuclei": [{"nucleus": "²H of atom 156", "is": "an H on metal", "neighbours_(and_how_many_O_each_metal_has)": "Ga at 1.56 Å (3 O); nearest O at 2.58 and 2.69 Å", "C_Q_MHz": {"r²SCAN": 0.077, "LAK": 0.08, "HSE06": 0.077}, "η": {"r²SCAN": 0.07, "LAK": 0.07, "HSE06": 0.08}}, {"nucleus": "¹⁷O of atom 142", "is": "the most changed O within 4 Å", "neighbours_(and_how_many_O_each_metal_has)": "Ga at 1.85 Å (4 O), Zn at 1.90 Å (4 O), Zn at 1.97 Å (4 O)", "from_the_defect_Å": 3.88, "in_the_perfect_film": "Ga at 1.87 Å (4 O), Zn at 1.98 Å (4 O), Zn at 2.02 Å (4 O), Ga at 2.28 Å (5 O)", "moved_from_there_Å": 0.4, "in_the_perfect_film_in_r²SCAN": {"C_Q_MHz": -4.66, "η": 0.75}, "C_Q_MHz": {"r²SCAN": -6.33, "LAK": -6.06, "HSE06": -6.48}, "η": {"r²SCAN": 0.73, "LAK": 0.7, "HSE06": 0.74}}, {"nucleus": "⁷¹Ga of atom 16", "is": "the nearest metal to an H on metal", "neighbours": "O at 1.82, 1.89 and 1.90 Å; H at 1.56 Å; nearest metal Zn at 2.83 Å", "from_the_defect_Å": 1.56, "in_the_perfect_film": "O at 1.83, 1.88, 1.90, 1.99 and 2.28 Å; nearest metal Zn at 2.90 Å", "moved_from_there_Å": 0.51, "in_the_perfect_film_in_r²SCAN": {"C_Q_MHz": 28.4, "η": 0.9}, "C_Q_MHz": {"r²SCAN": 24.9, "LAK": 24.9, "HSE06": 25.7}, "η": {"r²SCAN": 0.72, "LAK": 0.71, "HSE06": 0.7}}], "other_atoms_within_4_Å": {"columns": "the atom (and its neighbours), its distance from the defect in Å, C_Q in MHz in the perfect film in r²SCAN, the same here in r²SCAN, LAK and HSE06, and η here in r²SCAN", "rows": ["Ga 14 (4 O) 2.40 14.6 19.7 19.7 20.5 0.73", "O 75 (GaZn3, was Ga2Zn) 2.58 4.33 3.24 3.07 3.36 0.76", "O 99 (Ga3Zn) 2.68 3.59 3.61 3.43 3.71 0.62", "O 108 (Ga2Zn) 2.81 4.87 4.72 4.38 4.94 0.77", "O 153 (GaZn2) 2.85 4.53 4.80 -4.55 4.96 0.97", "O 136 (GaZn3) 2.93 -1.95 -1.31 -1.24 -1.40 0.87", "Zn 37 (4 O) 2.98 23.6 15.8 16.0 16.2 0.44", "O 130 (GaZn2) 2.99 4.87 5.06 4.61 5.21 0.39", "O 134 (GaZn2) 3.03 3.97 4.55 4.35 4.66 0.81", "O 90 (Ga2Zn) 3.09 5.71 5.82 5.49 5.99 0.29", "Zn 70 (4 O) 3.16 18.3 15.3 15.4 15.4 0.30", "Zn 60 (4 O) 3.27 -20.3 -17.8 -18.2 -18.8 0.95", "O 83 (GaZn3) 3.32 -2.85 -2.89 -2.71 -3.05 0.85", "Zn 24 (4 O) 3.42 17.2 15.0 15.2 15.5 0.59", "Ga 9 (4 O) 3.44 28.3 27.5 27.6 28.8 0.49", "O 121 (GaZn2) 3.50 4.37 -4.19 -3.99 -4.35 0.97", "Zn 54 (4 O) 3.63 28.6 33.1 33.6 33.4 0.34", "Ga 10 (4 O) 3.66 -7.3 -7.1 -7.0 -7.3 0.80", "Ga 18 (4 O) 3.66 14.8 14.5 14.5 15.1 0.38", "Zn 61 (4 O) 3.91 22.0 19.7 20.1 19.9 0.35"]}, "run_times": ["r²SCAN ground state, with core levels and field gradients, in VASP, 2 runs (156 to 157 atoms): 472 to 522 s each on 16 vCPUs (AMD EPYC, Intel Xeon).", "LAK ground state, with core levels and field gradients, in VASP (157 atoms): 904 s on 16 vCPUs (AMD EPYC).", "HSE06 ground state, with core levels and field gradients, in VASP (157 atoms): 3,261 s on 16 vCPUs (AMD EPYC)."]}